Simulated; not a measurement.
{"formula": "K3Li3MgBr8", "space_group": "R-3m", "property": "orbital make-up of the electronic states", "method": {"name": "r²SCAN+rVV10, with Löwdin's projections of the states", "program": "our DFT code", "known_error": "In our tests on 61 crystals, our DFT code and VASP agreed within 0.05 eV on a centre and 1 point on a share nine times in ten, but another choice of orbitals often changes a share by 10 to 60% of itself, and typically moves a centre by 0.1 eV, or by 0.3 for an early metal's d and 0.7 for a metal's p."}, "notes": ["Our DFT code projects the states on free atoms' orbitals, made orthogonal by Löwdin's method, and our own script averages over energy, so counts and shares are approximate.", "A shell's centre is the mean energy of the middle 80% of its filled states, over all its element's atoms, and its marks are the means around their 10% and 90% points. Its count includes its share of the bonds, so a formally empty shell has one too.", "Energies are from the valence-band top, and states are counted down to −17 eV. A shell may have gaps between its marks, so its centre is a mean and needn't be a level. Weight in a distant band can pull a mark far out, and the centre too.", "The shares of the highest filled and the lowest empty state are means over any states that are degenerate with them. Those within 0.3 eV can differ, since a flatter band nearby can outweigh that state.", "These states are calculated without spin–orbit coupling, which would split Br 4p.", "The remaining notes are on the crystal's structure and ground state.", "The gap of a halide in r²SCAN+rVV10 is typically 25 to 35% too narrow, by our tests."], "caution": "Some of these results are doubtful; see the notes after them.", "values": {"filled_shells": {"K 3p": {"electrons_per_atom": 6.0, "centre_eV": -11.86, "lower_mark_eV": -12.1, "upper_mark_eV": -11.7}, "Br 4p": {"electrons_per_atom": 5.7, "centre_eV": -1.04, "lower_mark_eV": -2.2, "upper_mark_eV": -0.3}}, "shares_within_0.3_eV_of_the_valence_band_top_percent": {"Br 4p": 99, "the rest": 1}, "shares_within_0.3_eV_of_the_conduction_band_bottom_percent": {"Br 4p": 6, "the rest": 94}, "shares_of_the_highest_filled_state_percent": {"Br 4p": 99, "the rest": 1}, "shares_of_the_lowest_empty_state_percent": {"Br 4p": 4, "the rest": 96}}, "structure": {"cell": {"a": 8.071, "c": 22.181}, "sites": [["K", "9d", 0.5, 0, 0.5], ["Li", "9e", 0.5, 0, 0], ["Mg", "3a", 0, 0, 0], ["Br", "6c", 0, 0, 0.2656], ["Br", "18h", 0.1625, 0.8375, 0.0665]], "relaxed_in": "r²SCAN+rVV10", "starting_structure": "a calculated one from the Alexandria database"}, "ground_state": {"method": "r²SCAN+rVV10", "program": "our DFT code", "energy_above_hull_meV_per_atom": 39, "magnetic_order": "none"}, "notes_on_the_results": {"notes": ["The highest energy at which K 3p holds most of the states is −11.59 eV, and the next band begins 8.60 eV above that.", "The rest of the states lies in shells that aren't named, such as most elements' outer s, or in no orbital, as between the atoms. At the conduction-band bottom it is so large that the named shells are a poor description. Most metals' empty p shells aren't projected on, so their neighbours' counts and shares take in part of that weight."]}, "run_times": {"this_property": ["Our DFT code, r²SCAN+rVV10 single point with density of states (15 atoms, 4×4×4 k-mesh, 9×9×9 k-mesh for the density of states): 18 s on 16 vCPUs (Intel Xeon)."]}}